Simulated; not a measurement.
{"formula": "CeSm2YN4", "space_group": "P2/m", "property": "magnetic ground state among collinear orders", "method": {"name": "r²SCAN", "program": "our DFT code", "known_error": "On compounds of Ce, Yb and the actinides in our tests, it told rightly whether a magnet has a net moment or is an antiferromagnet in 29 of 41, and gave moments to 30 of 43 that have no magnetic order. Its competing phases and elements may have used any of our builds. Put on one zero, their energies agreed within 0.13 meV per atom in nine of ten, but about one magnetic run in fifty ended in another state."}, "notes": ["The moments are spins alone, and a site's is that within a sphere whose radius is about 0.4 of its atom's shortest bond.", "The polarisation is averaged over about 0.1 eV.", "Sm is calculated as trivalent, with its 4f electrons held in the core, so their moment and levels are left out. Its PAW file is pslibrary's, regenerated with an added f projector that was set by agreement with VASP.", "r²SCAN leaves the 4f electron of trivalent Ce at the Fermi level, which can make an insulator a metal. A partly filled 4f shell has several states in r²SCAN, and a calculation can end in one that is up to 0.1 eV per atom above the lowest.", "The moment on Ce is the spin alone, without the orbital moment, which opposes the spin and is usually larger."], "caution": "Some of these results are doubtful; see the notes after them.", "values": {"magnetic_order_without_the_4f_moments_of_Sm": "ferromagnetic", "kind_of_order_is_decided_in_this_method": false, "net_moment_without_the_4f_moments_of_Sm_μB_per_formula_unit": 0.47, "magnetisation_without_the_4f_moments_of_Sm_T": 0.043, "site_moments_without_the_4f_moments_of_Sm_μB": {"Ce": 0.4}, "spin_polarisation_at_fermi_level_percent_without_the_4f_moments_of_Sm": 70, "list_of_orders": [{"order": "spins opposed in none of the Ce–Ce pairs at 3.55 Å and all at 6.13 Å", "energy_meV_per_magnetic_atom": -1.6}, {"order": "parallel spins", "energy_meV_per_magnetic_atom": 0}, {"order": "spins opposed in none of the Ce–Ce pairs at 3.55 Å and half at 6.13 Å", "energy_meV_per_magnetic_atom": 0.9}, {"order": "spins opposed in all of the Ce–Ce pairs at 3.55 Å and none at 6.13 Å", "energy_meV_per_magnetic_atom": 6.3}]}, "structure": {"cell": {"a": 6.131, "b": 3.547, "c": 6.136, "beta": 109.31}, "sites": [["Ce", "1a", 0, 0, 0], ["Sm", "1f", 0, 0.5, 0.5], ["Sm", "1g", 0.5, 0, 0.5], ["Y", "1e", 0.5, 0.5, 0], ["N", "2m", 0.2517, 0, 0.758], ["N", "2n", 0.2488, 0.5, 0.2434]], "relaxed_in": "r²SCAN", "starting_structure": "a calculated one from the Alexandria database"}, "ground_state": {"method": "r²SCAN", "program": "our DFT code", "energy_above_hull_meV_per_atom": 10}, "notes_on_the_results": {"notes": ["By their coarse meshes of k-points, the list's energies can be several meV off.", "The magnetic order is undecided, since the lowest states are too close to rank with confidence. One of them has opposed spins and no net moment, and the values are for another. DFT often gives a metal weak moments, outside its 4f shells, that the real one lacks, so this one's may not be real. In the real crystal, ordered 4f spins can induce such weak moments, and set their order.", "This is the lowest state found from ten collinear starts. The list's distances and energies, per Ce, are from rougher runs with fewer k-points, on the structure relaxed from parallel spins. With the full k-points, and relaxed only where that promised a gain, the best other state lies 0.6 meV per Ce higher. The list leaves out further states, from +9.7 up."]}}